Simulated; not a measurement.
{"formula": "K2PdSe10", "space_group": "Pbam", "property": "relaxed structure and ground state", "method": {"name": "B3LYP", "program": "dft", "in_general": "The crystal is relaxed with density functional theory in a plane-wave PAW code, using B3LYP, a hybrid functional that was fitted to molecules, with a fifth of exact exchange, with spin. DFT starts from a learned potential's guess (PET-MAD or PET-OMat) where that lies near the starting structure, and from the starting structure too where the guess goes far. A few collinear magnetic orders are tried wherever a moment survives, and the relaxation keeps the starting symmetry unless such an order lowers it. All this is at 0 K, for perfectly ordered crystals, without zero-point energy, spin–orbit coupling, a Hubbard U or long-range dispersion forces. Here r²SCAN relaxes each crystal first and searches its magnetic orders. B3LYP then relaxes it again on a coarser k-mesh, and its energy is corrected to the usual mesh by the change that r²SCAN shows between the two. In HSE06, where we tested it, that leaves an error of about 2 meV per atom in an insulator, and up to 20 in a metal. Where both functionals give a crystal no moments and a gap of over 0.15 eV, and r²SCAN shows that the coarser mesh displaces its structure, that is corrected in the same way."}, "structure": {"cell": {"a": 9.291, "b": 17.539, "c": 11.437}, "sites": [["K", "4g", 0.2098, 0.1088, 0], ["K", "4h", 0.2977, 0.3897, 0.5], ["Pd", "4e", 0, 0, 0.2502], ["Se", "4g", 0.1709, 0.3995, 0], ["Se", "4h", 0.1978, 0.1744, 0.5], ["Se", "8i", 0.027, 0.8595, 0.2253], ["Se", "8i", 0.1695, 0.6391, 0.3312], ["Se", "8i", 0.2351, 0.3266, 0.1668], ["Se", "8i", 0.2345, 0.5138, 0.2738]], "relaxed_in": "B3LYP", "starting_structure": "a measured one from the Crystallography Open Database", "before_relaxation": {"space_group": "Pbam", "cell": {"a": 8.293, "b": 16.432, "c": 10.987}, "sites": [["K", "4g", 0.2224, 0.1256, 0], ["K", "4h", 0.2329, 0.3881, 0.5], ["Pd", "4e", 0, 0, 0.2515], ["Se", "4g", 0.1464, 0.4106, 0], ["Se", "4h", 0.1729, 0.1763, 0.5], ["Se", "8i", 0.0353, 0.8535, 0.2322], ["Se", "8i", 0.1555, 0.6524, 0.3329], ["Se", "8i", 0.1992, 0.3249, 0.1666], ["Se", "8i", 0.2083, 0.5175, 0.2692]]}}, "values": {"volume_Å3_per_atom": 35.84, "density_g_per_cm3": 3.47, "formation_energy_eV_per_atom": -0.467, "band_gap_eV": 2.41, "least_direct_gap_eV": 2.41, "magnetic_order": "none"}, "measured": ["The calculation began from the structure of COD 8107492 (Kim, Zeitschrift für Kristallographie - New Crystal Structures, 2023, doi:10.1515/ncrs-2023-0081)."], "notes_on_the_results": {"notes": ["Relaxed K₂PdSe₁₀: space group Pbam, 52 atoms in the primitive cell, 35.84 Å³ per atom, 3.47 g/cm³", "Neighbours: K1 has 7 Se at 3.43 to 3.99 Å and 2 Pd at 3.95 Å [3 more Se at 4.28 to 4.29 Å]. K2 has 8 Se at 3.43 to 4.01 Å and 2 Pd at 3.93 Å [4 more Se at 4.78 to 4.81 Å]. Pd has 4 Se at 2.49 Å [PdSe₄ square]. Se1, Se4 and Se5 have 2 Se at 2.37 to 2.38 Å (107 to 110° apart) and 1 K at 3.84 to 4.01 Å. Se2 has 2 Se at 2.37 Å (109° apart) and 2 K at 3.88 and 3.89 Å. Se3 and Se6 have 1 Se at 2.37 to 2.38 Å, 1 Pd at 2.49 Å (Se–Se–Pd 111 to 112°) and 2 K at 3.43 to 3.59 Å.", "DFT ends in this structure both from the starting structure and from a learned potential's guess. Those two relaxations were in r²SCAN, from whose result B3LYP went on.", "Formation energy: −0.467 eV per atom, from bcc K (space group Im-3m), fcc Pd (space group Fm-3m, ferromagnetic in the lowest state that our search found in B3LYP, unlike the real metal) and trigonal Se (space group P3_121).", "Magnetism: no moments.", "r²SCAN had relaxed the crystal to 30.48 Å³ per atom.", "Band gap (B3LYP): 2.41 eV, direct, at Γ. On this structure r²SCAN's gap is 1.38 eV, and direct."]}, "run_times": {"this_calculation": ["The learned potential PET-MAD, first guess at the structure, which DFT may not use (52 atoms): 24 s on 4 vCPUs (AMD EPYC).", "r²SCAN single point, 4 runs (52 atoms): from 33 s (36 k-points) to 76 s (32 k-points) on 16 vCPUs, summing to 3.5 min.", "r²SCAN single point (52 atoms, 2 k-points): 28 s on 4 vCPUs (AMD EPYC).", "r²SCAN relaxation, 2 runs (52 atoms): 45 s (4 k-points, 6 steps) and 60 s (8 k-points, 7 steps) on 16 vCPUs.", "B3LYP relaxation, 2 runs (52 atoms): 2.0 min (2 k-points, 8 steps) and 5.2 min (4 k-points, 11 steps) on 32 vCPUs (AMD EPYC).", "r²SCAN single point with band energies, 3 runs (52 atoms, 8 k-points): from 31 s (bands at 4 k-points) to 2.9 min (bands at 33 k-points) on 16 vCPUs (AMD EPYC), summing to 4.0 min.", "B3LYP single point with band energies (52 atoms, 4 k-points, bands at 2 k-points): 5.7 min on 32 vCPUs (Intel Xeon).", "Together these used 9.4 vCPU-hours."]}}